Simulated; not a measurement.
{"formula": "Ba4Sn5Ge2", "space_group": "P2/m", "property": "electric field gradients and quadrupole couplings", "method": {"name": "r²SCAN", "program": "dft", "known_error": "In our tests on 74 crystals, 83 quadrupole couplings of various elements lay typically 10% from the measured ones, and within 25% four times in five, though small ones can be far off."}, "notes": ["The gradients are for atoms at rest. Vzz is the tensor's principal value of largest size. A coupling is the size of eQVzz/h, for the isotope's tabulated quadrupole moment Q (Stone, IAEA, INDC(NDS)-0833, 2021). A site's number counts its element's sites in the structure's order.", "Spin–orbit coupling is left out, which can move the gradients at and beside Sn. In our tests it moved some heavy elements' by next to nothing, and Bi's in Bi₂Se₃ by over half."], "caution": "Some of these results are doubtful; see the notes after them.", "structure": {"cell": {"a": 7.97, "b": 5.215, "c": 9.018, "beta": 90.83}, "sites": [["Ba", "2m", 0.2458, 0, 0.3786], ["Ba", "2m", 0.2792, 0, 0.8634], ["Sn", "1b", 0, 0.5, 0], ["Sn", "2n", 0.0815, 0.5, 0.6479], ["Sn", "2n", 0.3816, 0.5, 0.1251], ["Ge", "2n", 0.4226, 0.5, 0.6196]], "relaxed_in": "r²SCAN", "starting_structure": "a calculated one from the Alexandria database"}, "values": {"sites": {"Ba1": {"Vzz_1e21_V_per_m2": 2.82, "asymmetry": 0.79, "Vzz_axis": "at 76° to its shortest bond (to Sn)", "isotope": "137Ba", "quadrupole_coupling_size_MHz": 16.1, "highest_NQR_line_MHz": 8.85}, "Ba2": {"Vzz_1e21_V_per_m2": 1.23, "asymmetry": 0.05, "Vzz_axis": "at 79° to its shortest bond (to Sn)", "isotope": "137Ba", "quadrupole_coupling_size_MHz": 7.0, "highest_NQR_line_MHz": 3.5}, "Sn1": {"Vzz_1e21_V_per_m2": -28.0, "asymmetry": 0.77}, "Sn2": {"Vzz_1e21_V_per_m2": -18.0, "asymmetry": 0.37}, "Sn3": {"Vzz_1e21_V_per_m2": -19.6, "asymmetry": 0.43}, "Ge": {"Vzz_1e21_V_per_m2": -6.64, "asymmetry": 0.07, "isotope": "73Ge", "quadrupole_coupling_size_MHz": 31.5, "highest_NQR_line_MHz": 5.24}}}, "ground_state": {"method": "r²SCAN", "program": "dft", "energy_above_hull_meV_per_atom": 74, "magnetic_order": "none"}, "notes_on_the_results": {"notes": ["At Sn1, Sn2, Sn3 and Ge, a coarser mesh of k-points may change the gradient by up to a quarter, or by 0.04 × 10²¹ V/m² where it is small."]}, "run_times": {"this_property": ["r²SCAN single point with electric field gradients, 2 runs (11 atoms): 18 s (240 k-points) and 31 s (504 k-points) on 16 vCPUs (AMD EPYC)."]}}